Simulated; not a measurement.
{"formula": "CaScZn2", "space_group": "P4/mmm", "property": "Bader charges", "method": {"name": "r²SCAN, with Bader's analysis of the density", "program": "our DFT code", "known_error": "In our tests on over 100 crystals, our DFT code's and VASP's mean charges of an element differed by 0.01 e in the median, and by about 0.3 e at most, in perchlorates, where our DFT code's match a calculation with all the electrons."}, "notes": ["A Bader charge is not an oxidation state: in a salt it's usually smaller, and in an alloy it also counts how the atoms share the space.", "Our own script averages the atoms' charges, and gives any maximum of the density on a bond between two like atoms of a non-metal or metalloid to those atoms.", "Electrons between the atoms, as in an electride, count as an atom's unless the density has a maximum there."], "values": {"mean_charges_e": {"Ca": 1.27, "Sc": 1.42, "Zn": -1.35}, "mean_basin_volumes_Å3": {"Ca": 13.8, "Sc": 13.8, "Zn": 28.0}}, "structure": {"cell": {"a": 4.942, "c": 3.421}, "sites": [["Ca", "1a", 0, 0, 0], ["Sc", "1c", 0.5, 0.5, 0], ["Zn", "2e", 0, 0.5, 0.5]], "relaxed_in": "r²SCAN", "starting_structure": "a calculated one from the Alexandria database"}, "ground_state": {"method": "r²SCAN", "program": "our DFT code", "energy_above_hull_meV_per_atom": 62, "magnetic_order": "none"}, "run_times": {"this_property": ["Our DFT code, r²SCAN single point with Bader charges (4 atoms, 2,560 k-points): 16 s on 4 vCPUs (Intel Xeon)."]}}